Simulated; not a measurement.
{"formula": "Ba2BiAlO6", "space_group": "R-3m", "property": "refractive index and optical absorption", "method": {"name": "r²SCAN by independent particles, moved to HSE06's gap, without excitons, local fields, phonons or spin–orbit coupling", "program": "dft", "known_error": "In our tests on 54 crystals with direct gaps over 1.2 eV, it missed the refractive index measured below the gap by 3% on average, while Abbe numbers were about a quarter too high, and absorption near the edge was often only half the measured."}, "notes": ["If p, d or f levels of Bi form a band edge, spin–orbit coupling mixes them, which can brighten a weak or forbidden transition, though not one that parity forbids.", "The onsets share the error of HSE06's gap. In our tests on 150 semiconductors to which it gave 1 to 4 eV, HSE06 missed the measured gap by 0.3 eV on average, and was up to about 1 eV too narrow in ionic ones.", "The remaining notes are on the crystal's structure and ground state.", "The gap in r²SCAN is typically 20 to 30% too narrow, by our tests."], "values": {"refractive_index_at_long_wavelengths": 2.03, "electronic_permittivity": 4.13, "refractive_index_at_589_nm": 2.11, "refractive_index_at_589_nm_by_polarisation": {"across c": 2.1, "along c": 2.11}, "birefringence_at_long_wavelengths": 0.013, "birefringence_at_589_nm": 0.012, "abbe_number": null, "onset_of_direct_absorption_at_1_per_μm_eV": 3.04, "onset_above_band_gap_eV": 0.69, "onset_of_direct_absorption_at_10_per_μm_eV": 3.54, "direct_absorption_at_589_nm_per_μm": 0, "efficiency_of_an_ideal_solar_cell_0.5_μm_thick_by_direct_absorption_percent": 4.4}, "structure": {"cell": {"a": 5.834, "c": 28.952}, "sites": [["Ba", "6c", 0, 0, 0.1318], ["Ba", "6c", 0, 0, 0.284], ["Bi", "6c", 0, 0, 0.4074], ["Al", "3a", 0, 0, 0], ["Al", "3b", 0, 0, 0.5], ["O", "18h", 0.1511, 0.8489, 0.4588], ["O", "18h", 0.1567, 0.8433, 0.0385]], "relaxed_in": "r²SCAN", "starting_structure": "a calculated one from the Alexandria database"}, "ground_state": {"method": "r²SCAN", "program": "dft", "energy_above_hull_meV_per_atom": 54, "magnetic_order": "none"}, "notes_on_the_results": {"notes": ["Every transition is moved up by 0.98 eV, which makes the least direct gap 2.35 eV, as in HSE06. That is also its band gap.", "The transition across r²SCAN's least direct gap, at Γ, is forbidden or nearly so: its Kane energy 2|p|²/m is under 0.01 eV. The first transition at that point whose mean Kane energy is 1 eV or more lies 0.72 eV higher.", "Direct absorption that is under 1 per μm, but can still matter in a thick piece, begins at the least direct gap of 2.35 eV.", "The polarisations' onsets lie close together: their spread, from where one reaches 1 per μm to where all do, is 0.07 eV.", "Up to 9 eV, the mean ε₂, smoothed by 0.1 eV, has peaks of 1.9 at 4.3 eV and 5.5 at 8.5 eV.", "The mean index rises by 0.0743 from 656 to 486 nm, for an Abbe number of 14.9, which doesn't count, since the crystal absorbs at or near those wavelengths.", "Sunlight (AM1.5G) offers 8.2 mA/cm² above the band gap of 2.35 eV, of which a film 500 nm thick on a mirror, with no reflection at its front, absorbs 2.4. With only the radiative loss of a perfect absorber with that gap, a film's efficiency would be 4.4%."]}, "run_times": {"this_property": ["HSE06 single point with band energies (20 atoms, 64 k-points, bands at 2 k-points): 36 s on 16 vCPUs (AMD EPYC).", "r²SCAN single point with independent-particle optics (20 atoms, 64 k-points, 155 bands, k·p interpolation between the k-points): 39 s on 4 vCPUs (Intel Xeon).", "r²SCAN single point with independent-particle optics (20 atoms, 64 k-points, 1 k-point for the optics, 47 empty bands): 13 s on 4 vCPUs (Intel Xeon).", "Together these used 13 vCPU-minutes."]}}